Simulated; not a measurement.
{"material": "amorphous Ta₀.₆Hf₀.₄O₂.₃ on monolayer WS₂", "family": "amorphous insulators on monolayer channels", "design": {"channel": "WS2", "host": "Ta", "guest": "Hf", "share": 0.4, "nitrogen": 0}, "what": "one cell of amorphous Ta₀.₆Hf₀.₄O₂.₃", "formula": "Hf12Ta18O69", "method": "Quenched from the melt with the learned potential PET-MAD, which also gave the vibrations, and relaxed with its cell in r²SCAN (our DFT code). The gap with vibrations is from one snapshot, so its difference from the gap at rest is noisy. A gap is at Γ. It passes over one filled level for every 20 anions, and up to as many empty ones that are spread over fewer than ten atoms. The optical permittivity is from r²SCAN in VASP.", "check_against_measurements": {"summary": "This method failed its check, against 20 barriers for holes by photoemission on MoS₂ and WS₂ of one or more layers. A change of insulator was 1.31 eV off (root mean square), where 0.5 was allowed and predicting no change gives 1.28. The values were 1.0 eV off, and the worst, one each of TiO₂ and ZnO, 2.5 eV. Three changes of channel on silica were 0.95 eV off, against 0.57. Six conduction edges by internal photoemission were from 0.4 eV too low to 1.4 eV too high. These figures are from before hydrogen was tethered to the anions in the melt. The channel's gap, which the barrier for electrons subtracts, is unchecked, as are the density, the permittivity and the bonds.", "properties": {}}, "caveats": ["By our own rule, a cell is partly crystallised if its cations' strongest Bragg peak is over half a perfect crystal's. Glassy ones have 0.15 to 0.4 of it, and some lie between.", "The hybrid's gaps of these glasses can miss those of real films by about 2 eV either way. Silica's is 9.9 eV against a measured 8.9 (Afanas'ev and Stesmans, 2000)."], "quench_ps": 14.1, "partly_crystallised": false, "density_g_cm3": 7.232, "optical_permittivity_zz": 3.94, "gap_ev": {"r2scan": 4.234, "hse06": 5.319, "dielectric_dependent_pbe0": 6.121, "dielectric_dependent_pbe0_with_vibrations": 5.712}, "cations": {"Hf": {"anions_around": 6.167, "median_bond_angstrom": 2.094}, "Ta": {"anions_around": 5.333, "median_bond_angstrom": 1.936}}, "largest_force_left_ev_angstrom": 0.059, "structure_from_learned_potential": {"lattice_angstrom": [[11.45, 0.0, 0.0], [0.0, 11.45, 0.0], [0.0, 0.0, 11.45]], "sites_fractional": [["Hf", 0.2388, 0.8465, 0.4992], ["O", 0.4932, 0.3333, 0.0886], ["O", 0.0712, 0.8431, 0.597], ["O", 0.1196, 0.6632, 0.1588], ["Hf", 0.3315, 0.4225, 0.0833], ["Ta", 0.5555, 0.865, 0.5387], ["Ta", 0.5676, 0.071, 0.792], ["Ta", 0.8459, 0.2057, 0.9453], ["O", 0.6562, 0.537, 0.9877], ["O", 0.6749, 0.6251, 0.3455], ["O", 0.8214, 0.5576, 0.832], ["Ta", 0.0039, 0.4276, 0.4476], ["O", 0.6898, 0.123, 0.687], ["O", 0.8104, 0.4772, 0.1748], ["O", 0.4058, 0.7902, 0.5581], ["Ta", 0.3422, 0.0197, 0.2361], ["Ta", 0.3773, 0.6181, 0.6376], ["O", 0.4617, 0.6418, 0.7697], ["Hf", 0.5912, 0.371, 0.9501], ["O", 0.6108, 0.3738, 0.3484], ["O", 0.1929, 0.199, 0.433], ["O", 0.7046, 0.5334, 0.619], ["O", 0.3388, 0.3188, 0.2426], ["O", 0.7634, 0.2182, 0.4315], ["O", 0.2949, 0.0079, 0.585], ["Hf", 0.5029, 0.2589, 0.2564], ["O", 0.9201, 0.1088, 0.5925], ["O", 0.1649, 0.4284, 0.376], ["Ta", 0.7448, 0.6579, 0.719], ["Hf", 0.054, 0.6754, 0.6673], ["Hf", 0.3566, 0.3239, 0.7434], ["O", 0.8299, 0.9626, 0.4543], ["O", 0.0665, 0.3297, 0.7935], ["O", 0.1953, 0.5195, 0.9855], ["Hf", 0.1597, 0.2698, 0.2733], ["Hf", 0.8483, 0.6138, 0.2923], ["O", 0.532, 0.9463, 0.6964], ["Ta", 0.2766, 0.8753, 0.961], ["O", 0.1642, 0.3438, 0.1139], ["O", 0.3058, 0.478, 0.6821], ["Ta", 0.1812, 0.5881, 0.2896], ["O", 0.3287, 0.9305, 0.3702], ["O", 0.8105, 0.0716, 0.0296], ["O", 0.5607, 0.7063, 0.1076], ["O", 0.2606, 0.0373, 0.9435], ["O", 0.6165, 0.0147, 0.4971], ["Ta", 0.1103, 0.36, 0.9482], ["O", 0.6471, 0.1957, 0.9244], ["O", 0.7936, 0.7557, 0.21], ["O", 0.4148, 0.2752, 0.5779], ["O", 0.011, 0.5513, 0.3122], ["O", 0.4767, 0.1029, 0.1625], ["Ta", 0.6345, 0.7802, 0.2318], ["O", 0.9107, 0.6665, 0.035], ["O", 0.4177, 0.1406, 0.7837], ["Ta", 0.0759, 0.6414, 0.9964], ["Hf", 0.6297, 0.5095, 0.4624], ["O", 0.9956, 0.2415, 0.0008], ["O", 0.2757, 0.3254, 0.912], ["O", 0.6539, 0.7174, 0.8469], ["O", 0.2098, 0.1084, 0.2174], ["O", 0.7807, 0.3586, 0.9723], ["O", 0.084, 0.0602, 0.7585], ["O", 0.642, 0.9322, 0.1778], ["O", 0.2218, 0.7033, 0.3913], ["O", 0.5595, 0.8194, 0.3761], ["Ta", 0.523, 0.6595, 0.9415], ["O", 0.0194, 0.3078, 0.555], ["Hf", 0.7908, 0.3227, 0.2877], ["Hf", 0.6376, 0.0704, 0.0759], ["O", 0.8297, 0.4583, 0.4124], ["Ta", 0.3241, 0.1585, 0.5122], ["O", 0.6619, 0.7642, 0.601], ["Ta", 0.7615, 0.0961, 0.5348], ["O", 0.5769, 0.9866, 0.9319], ["O", 0.9152, 0.7281, 0.418], ["O", 0.4741, 0.5583, 0.516], ["Ta", 0.8251, 0.529, 0.9965], ["O", 0.8835, 0.731, 0.6768], ["O", 0.9737, 0.3034, 0.3061], ["Ta", 0.0273, 0.1969, 0.6885], ["O", 0.2208, 0.2082, 0.6712], ["O", 0.4427, 0.5174, 0.9723], ["O", 0.988, 0.473, 0.9841], ["O", 0.6825, 0.2194, 0.1888], ["O", 0.8885, 0.1933, 0.7925], ["O", 0.2752, 0.8753, 0.7929], ["O", 0.0227, 0.5434, 0.5603], ["Hf", 0.2557, 0.0453, 0.767], ["O", 0.4077, 0.7721, 0.9541], ["O", 0.1351, 0.799, 0.9818], ["Ta", 0.9636, 0.8697, 0.47], ["O", 0.3149, 0.5441, 0.2068], ["O", 0.3287, 0.9033, 0.1263], ["O", 0.5149, 0.3633, 0.8007], ["O", 0.07, 0.6406, 0.8294], ["O", 0.4217, 0.144, 0.3742], ["O", 0.0914, 0.9142, 0.3887], ["O", 0.226, 0.6928, 0.6198]]}, "structure_after_r2scan": {"lattice_angstrom": [[11.269, -0.267, 0.169], [-0.267, 11.822, -0.039], [0.169, -0.039, 11.216]], "sites_fractional": [["Hf", 0.2383, 0.842, 0.5041], ["O", 0.4958, 0.3353, 0.0873], ["O", 0.0837, 0.8324, 0.6125], ["O", 0.1521, 0.669, 0.1634], ["Hf", 0.3334, 0.4151, 0.0874], ["Ta", 0.5573, 0.8671, 0.5418], ["Ta", 0.5595, 0.0787, 0.7905], ["Ta", 0.8316, 0.2112, 0.9388], ["O", 0.6597, 0.5406, 0.9738], ["O", 0.6804, 0.6183, 0.326], ["O", 0.8424, 0.5951, 0.8317], ["Ta", 0.9989, 0.4348, 0.4515], ["O", 0.6883, 0.1264, 0.6791], ["O", 0.8075, 0.4693, 0.1659], ["O", 0.4065, 0.7892, 0.5616], ["Ta", 0.3346, 0.0246, 0.236], ["Ta", 0.3784, 0.6126, 0.6313], ["O", 0.4646, 0.636, 0.7644], ["Hf", 0.5896, 0.3771, 0.9403], ["O", 0.6125, 0.3706, 0.3484], ["O", 0.1876, 0.1973, 0.4419], ["O", 0.7041, 0.5519, 0.6188], ["O", 0.3376, 0.3157, 0.2482], ["O", 0.7647, 0.2073, 0.4197], ["O", 0.2908, 0.0067, 0.5886], ["Hf", 0.5035, 0.2598, 0.2527], ["O", 0.9264, 0.1169, 0.5799], ["O", 0.1639, 0.4301, 0.3801], ["Ta", 0.7457, 0.6734, 0.7167], ["Hf", 0.0556, 0.6727, 0.6813], ["Hf", 0.3547, 0.3238, 0.7398], ["O", 0.8318, 0.9477, 0.4781], ["O", 0.0746, 0.3242, 0.7955], ["O", 0.199, 0.5139, 0.9996], ["Hf", 0.1558, 0.2672, 0.2821], ["Hf", 0.8584, 0.6215, 0.2671], ["O", 0.5242, 0.956, 0.6931], ["Ta", 0.2711, 0.8718, 0.965], ["O", 0.1625, 0.3343, 0.1165], ["O", 0.3105, 0.4705, 0.6745], ["Ta", 0.1939, 0.5859, 0.296], ["O", 0.3235, 0.9345, 0.371], ["O", 0.8034, 0.0742, 0.0156], ["O", 0.5612, 0.7047, 0.1034], ["O", 0.2477, 0.0296, 0.9512], ["O", 0.616, 0.0117, 0.4853], ["Ta", 0.107, 0.363, 0.9529], ["O", 0.642, 0.2009, 0.9209], ["O", 0.7988, 0.77, 0.2072], ["O", 0.4186, 0.2675, 0.5746], ["O", 0.0168, 0.5539, 0.3085], ["O", 0.4712, 0.1091, 0.1553], ["Ta", 0.6379, 0.7819, 0.2284], ["O", 0.923, 0.6441, 0.0768], ["O", 0.41, 0.1428, 0.7868], ["Ta", 0.0877, 0.6354, 0.0103], ["Hf", 0.6392, 0.5114, 0.4528], ["O", 0.9754, 0.259, 0.0084], ["O", 0.2773, 0.3292, 0.9137], ["O", 0.652, 0.7242, 0.8503], ["O", 0.2019, 0.108, 0.2224], ["O", 0.7783, 0.3701, 0.9459], ["O", 0.0718, 0.0615, 0.7588], ["O", 0.6329, 0.9314, 0.1768], ["O", 0.2399, 0.6979, 0.3982], ["O", 0.5689, 0.8076, 0.3811], ["Ta", 0.5154, 0.6589, 0.9411], ["O", 0.015, 0.3201, 0.56], ["Hf", 0.7923, 0.3232, 0.284], ["Hf", 0.632, 0.066, 0.0758], ["O", 0.8264, 0.4567, 0.4114], ["Ta", 0.3211, 0.1525, 0.5134], ["O", 0.666, 0.7804, 0.6122], ["Ta", 0.7646, 0.0922, 0.5283], ["O", 0.5638, 0.9923, 0.9295], ["O", 0.9015, 0.7179, 0.4138], ["O", 0.4811, 0.562, 0.5062], ["Ta", 0.8262, 0.5261, 0.9902], ["O", 0.8892, 0.7491, 0.6575], ["O", 0.9732, 0.3076, 0.3075], ["Ta", 0.0317, 0.1973, 0.6836], ["O", 0.2203, 0.2035, 0.6727], ["O", 0.4455, 0.5111, 0.9699], ["O", 0.9911, 0.48, 0.9643], ["O", 0.6842, 0.2203, 0.1797], ["O", 0.8866, 0.1968, 0.7869], ["O", 0.2723, 0.8786, 0.7943], ["O", 0.0147, 0.5492, 0.566], ["Hf", 0.2438, 0.0425, 0.7745], ["O", 0.3904, 0.7557, 0.9555], ["O", 0.1254, 0.7998, 0.9959], ["Ta", 0.9518, 0.8449, 0.4948], ["O", 0.3269, 0.5352, 0.2125], ["O", 0.333, 0.9079, 0.1254], ["O", 0.5185, 0.3623, 0.7884], ["O", 0.0952, 0.6469, 0.8422], ["O", 0.4184, 0.1416, 0.3689], ["O", 0.0843, 0.8898, 0.4059], ["O", 0.2257, 0.6785, 0.6247]]}, "run_times": ["r²SCAN and HSE06 on the channel in our DFT code, 2 runs (3 to 12 atoms): 22 to 28 s each on 16 vCPUs (AMD EPYC, Intel Xeon).", "melt, quench and vibrations of the glass with PET-MAD, 6 runs (99 atoms): 2,014 to 2,420 s each on 4 vCPUs (AMD EPYC).", "r²SCAN relaxation of the glass in our DFT code, 6 runs (99 atoms): 110 to 450 s each on 16 vCPUs (AMD EPYC, Intel Xeon).", "levels of the glass in our DFT code, once with HSE06 and twice with dielectric-dependent PBE0, 6 runs (99 atoms): 310 to 580 s each on 16 vCPUs (AMD EPYC, Intel Xeon).", "melt and quench of the film with PET-MAD, 16 runs (121 atoms): 1,759 to 2,041 s each on 4 vCPUs (AMD EPYC).", "relaxation of the sheet on the film with PET-MAD and D3, 16 runs (157 atoms): 430 to 992 s each on 4 vCPUs (AMD EPYC).", "r²SCAN+rVV10 relaxation of the stack in our DFT code, 16 runs (157 atoms): 80 to 158 s each on 16 vCPUs (AMD EPYC, Intel Xeon)."]}